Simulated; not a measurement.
{"formula": "Hf6NbIr5", "space_group": "Cmmm", "property": "Mössbauer parameters", "of": {"nucleus": "193Ir"}, "method": {"name": "r²SCAN", "program": "dft", "known_error": "These runs use's own PAW data, which differ from the ground state's."}, "notes": ["Spin–orbit coupling is left out, which can move the gradients at and beside Hf and Ir. In our tests it moved some heavy elements' by next to nothing, and Bi's in Bi₂Se₃ by over half."], "structure": {"cell": {"a": 4.583, "b": 13.775, "c": 6.678}, "sites": [["Hf", "4k", 0, 0, 0.251], ["Hf", "8n", 0, 0.3328, 0.2498], ["Nb", "2b", 0.5, 0, 0], ["Ir", "2c", 0.5, 0, 0.5], ["Ir", "4i", 0, 0.1689, 0], ["Ir", "4j", 0, 0.1678, 0.5]], "relaxed_in": "r²SCAN", "starting_structure": "a calculated one from the Alexandria database"}, "values": {"sites": {"Ir1": {"isomer_shift_mm_per_s": 1.18, "quadrupole_splitting_mm_per_s": -3.87, "Vzz_1e21_V_per_m2": -25.1, "asymmetry": 0.03, "Vzz_axis": "along c"}, "Ir2": {"isomer_shift_mm_per_s": 1.31, "quadrupole_splitting_mm_per_s": 2.44, "Vzz_1e21_V_per_m2": 15.8, "asymmetry": 0.04, "Vzz_axis": "along c"}, "Ir3": {"isomer_shift_mm_per_s": 1.39, "quadrupole_splitting_mm_per_s": null}}, "mean_isomer_shift_mm_per_s": 1.32}, "ground_state": {"method": "r²SCAN", "program": "dft", "energy_above_hull_meV_per_atom": 43, "magnetic_order": "none"}, "notes_on_the_results": {"notes": ["The parameters are for atoms at rest. Velocities are for the γ ray of 73 keV. The splitting has the sign of eQVzz, for the ground level's tabulated quadrupole moment Q of +751 mb (Stone, IAEA, INDC(NDS)-0833, 2021). A site's number counts its element's sites in the structure's order.", "At Ir3 the quadrupole splitting comes out as 0.15 mm/s in size. That isn't given as a value, since a coarser mesh of k-points changes it by 0.21 mm/s.", "By Löwdin's projections in the DFT code, Ir1's d orbitals hold 7.96 electrons, and dxy + dx²−y² − (dxz + dyz)/2 − dz² is +0.04, with z along the axis of Vzz; Ir2's d orbitals hold 7.94 electrons, and dxy + dx²−y² − (dxz + dyz)/2 − dz² is −0.09, with z along the axis of Vzz. These counts move charge from anions to cations, so they compare only between sites with like neighbours, and to about 0.03 electron. A positive imbalance makes Vzz more positive, but uneven p orbitals, which aren't counted, often outweigh it.", "The isomer shift is against Ir metal, from the density at the nucleus by a straight line that is fitted to the measured shifts of 7 sites. So few sites make the known error itself unsure, and five of them are complex ions, which we calculated in salts of our own choice."]}, "run_times": {"this_property": ["r²SCAN single point with electric field gradients (12 atoms, 900 k-points): 4.1 min on 4 vCPUs (Intel Xeon).", "r²SCAN single point with electric field gradients on a coarser k-mesh as a check (12 atoms, 432 k-points): 88 s on 4 vCPUs (Intel Xeon).", "r²SCAN single point (12 atoms, 432 k-points): 56 s on 16 vCPUs (Intel Xeon).", "Together these used 37 vCPU-minutes."]}}